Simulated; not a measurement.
{"formula": "Li15Au4", "space_group": "I-43d", "property": "plasma frequency and Fermi velocity", "method": {"name": "r²SCAN", "program": "The DFT code and BoltzTraP2 26.3.1", "known_error": "In our tests on 28 metals, its plasma frequencies missed the measured ones by 13% in the median and were mostly too high, most of all in the magnets Fe and FeSn, at 1.7 and 2.6 times the measured."}, "notes": ["BoltzTraP2 interpolated the bands from 1771 irreducible k-points. The sums over the Fermi surface are at 300 K, without spin–orbit coupling. The plasma frequency is Drude's, unscreened. All electrons are taken to have one mean free path λ, which isn't calculated. Correlations that make electrons heavier are left out."], "values": {"plasma_frequency_eV": 3.19, "rms_fermi_velocity_1e5_m_per_s": 4.6, "resistivity_times_mean_free_path_1e-16_ohm_m2": 24.0}, "structure": {"cell": {"a": 10.76}, "sites": [["Li", "12a", 0.375, 0, 0.25], ["Li", "48e", 0.0393, 0.3809, 0.1553], ["Au", "16c", 0.2056, 0.2056, 0.2056]], "relaxed_in": "r²SCAN", "starting_structure": "a calculated one from the Materials Project"}, "ground_state": {"method": "r²SCAN", "program": "dft", "energy_above_hull_meV_per_atom": 0, "magnetic_order": "none"}, "notes_on_the_results": {"notes": ["On their own k-mesh, these sums have 0.30 states per eV and atom at the Fermi level."]}, "run_times": {"this_property": ["r²SCAN single point with band energies, 15 runs (38 atoms, 5×5×5 k-mesh): from 17 s (bands at 10 k-points) to 2.9 min (bands at 680 k-points) on 16 vCPUs (AMD EPYC), summing to 26 min.", "BoltzTraP2, band interpolation and Boltzmann transport, 7 runs (38 atoms): from 4 s (10 bands, 10 irreducible k-points) to 54 s (12 bands, 1,771 irreducible k-points) on 4 vCPUs (AMD EPYC), summing to 92 s.", "Together these used 6.9 vCPU-hours."]}}